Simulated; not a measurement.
{"formula": "Li5BiO5", "space_group": "C2/m", "property": "electric field gradients and quadrupole couplings", "method": {"name": "r²SCAN", "program": "dft", "known_error": "In our tests on 74 crystals, 83 quadrupole couplings of various elements lay typically 10% from the measured ones, and within 25% four times in five, though small ones can be far off."}, "notes": ["The gradients are for atoms at rest. Vzz is the tensor's principal value of largest size. A coupling is the size of eQVzz/h, for the isotope's tabulated quadrupole moment Q (Stone, IAEA, INDC(NDS)-0833, 2021, and for Bi arXiv:2503.19488). A site's number counts its element's sites in the structure's order. The gradients are calculated with harder PAW data than usual, which can change the gradients at elements other than Bi by about a tenth.", "Spin–orbit coupling is left out, which can move the gradients at and beside Bi. In our tests it moved some heavy elements' by next to nothing, and Bi's in Bi₂Se₃ by over half.", "The remaining notes are on the crystal's structure and ground state.", "The gap in r²SCAN is typically 20 to 30% too narrow, by our tests."], "caution": "Some of these results are doubtful; see the notes after them.", "values": {"sites": {"Li1": {"Vzz_1e21_V_per_m2": 0.39, "asymmetry": 0.57, "isotope": "7Li", "quadrupole_coupling_size_MHz": 0.381, "highest_NQR_line_MHz": 0.201}, "Li2": {"Vzz_1e21_V_per_m2": 0.089, "asymmetry": 0.82, "isotope": "7Li", "quadrupole_coupling_size_MHz": 0.086, "highest_NQR_line_MHz": 0.048}, "Li3": {"Vzz_1e21_V_per_m2": 0.099, "asymmetry": 0.71, "isotope": "7Li", "quadrupole_coupling_size_MHz": 0.095, "highest_NQR_line_MHz": 0.051}, "Bi": {"Vzz_1e21_V_per_m2": 30.3, "asymmetry": 0.23, "Vzz_axis": "along b (towards a neighbouring O)", "isotope": "209Bi", "quadrupole_coupling_size_MHz": 310, "highest_NQR_line_MHz": 51.4}, "O1": {"Vzz_1e21_V_per_m2": 11.3, "asymmetry": 0.06, "isotope": "17O", "quadrupole_coupling_size_MHz": 6.98, "highest_NQR_line_MHz": 2.09}, "O2": {"Vzz_1e21_V_per_m2": 8.63, "asymmetry": 0.13, "isotope": "17O", "quadrupole_coupling_size_MHz": 5.34, "highest_NQR_line_MHz": 1.6}, "O3": {"Vzz_1e21_V_per_m2": 9.66, "asymmetry": 0.03, "isotope": "17O", "quadrupole_coupling_size_MHz": 5.98, "highest_NQR_line_MHz": 1.79}}}, "structure": {"cell": {"a": 9.83, "b": 4.196, "c": 5.944, "beta": 109.45}, "sites": [["Li", "2a", 0, 0, 0], ["Li", "4i", 0.2878, 0, 0.1564], ["Li", "4i", 0.3111, 0, 0.64], ["Bi", "2c", 0, 0, 0.5], ["O", "2d", 0, 0.5, 0.5], ["O", "4i", 0.1492, 0, 0.3212], ["O", "4i", 0.1642, 0, 0.8259]], "relaxed_in": "r²SCAN", "starting_structure": "a calculated one from the Materials Project"}, "ground_state": {"method": "r²SCAN", "program": "dft", "energy_above_hull_meV_per_atom": 0, "magnetic_order": "none"}, "notes_on_the_results": {"notes": ["By Löwdin's projections, Bi's p orbital along the axis of Vzz holds 0.58 electrons, and the two across it 0.60 each on average. These counts move charge from anions to cations, so they compare only between sites with like neighbours, and to about 0.03 electron. In our tests an imbalance of under 0.2 electron followed the gradient poorly.", "Where the asymmetry is near 1, Vzz's sign and axis say little.", "The remaining notes are on the crystal's structure and ground state.", "The crystal's relaxation began in space group Cm with 11 atoms in the primitive cell, and ended within 0.03 Å of the higher symmetry of space group C2/m."]}, "run_times": {"this_property": ["r²SCAN single point with electric field gradients (11 atoms, 360 k-points, 800 eV cutoff): 25 s on 4 vCPUs (AMD EPYC).", "r²SCAN single point (11 atoms, 360 k-points): 16 s on 4 vCPUs (AMD EPYC).", "Together these used 2.7 vCPU-minutes."]}}